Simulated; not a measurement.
{"material": "HfGa₂ on Si(001)", "family": "metallic compounds on silicon and germanium", "design": {"semiconductor": "Si", "face": "(001)", "contact": "HfGa2"}, "name": "HfGa₂ on Si(001)", "semiconductor": "Si", "semiconductor_face": "(001)", "contact": "HfGa2", "contact_structure": "relaxed from COD 1522868", "contact_space_group": "I4_1/amd", "spin": "none, so any magnetic order is left out", "terminating_element": null, "segregated_element": null, "method": "Periodic cells of alternating semiconductor and contact, each with two interfaces and its own orientation of the contact, which takes the strain. The learned potential PET-MAD chose each cell's endings and arrangement. Our DFT code then relaxed all but the semiconductor's middle in r²SCAN (PAW, 480 eV). A barrier joins r²SCAN's Fermi level to the bulk's HSE06 band edges through the electrostatic potential in that middle, with spin–orbit coupling in the valence edge. It and the interface energy are means of the cell's two interfaces. The interface energy is against the bulk semiconductor and the strained contact, whose strain energy is the learned potential's, at the chemical potentials given, which are in the middle of any range that is left free, and against the pure element for any added atoms. That with no reservoir has each cell at the potentials that favour it least, of those that the two crystals allow. A relaxation has settled once its forces are under 0.12 eV/Å and the next step promises under 0.03 eV, or once they are under 0.35 eV/Å and two steps have gained under 0.03 eV.", "check_against_measurements": {"summary": "This method failed its comparison with measurements on such contacts. Against published barriers of 12 compound contacts on Si and Ge, half of them sputtered nitrides and most with one reading, it was 0.30 eV off (root mean square). The difference between two contacts was 0.36 eV off, which is worse than the 0.26 eV of predicting none, and had the right sign in only 7 of 18 pairs that differ by 0.2 eV or more. Three of the nitrides, including the worst miss, had an amorphous layer at the interface, which the calculation lacks, but it fails without them too. SiGe and interface energies are unchecked. So these values are this method's, and aren't known to be a real contact's.", "properties": {}}, "notes": ["every interface is clean and at 0 K; the search lets the outer 3 to 4 Å of each crystal mix, which for a reactive metal can take up most or all of the contact, as that may be only 11 Å thick", "the search is short and can miss the lowest arrangement, and the barriers have no image lowering or band bending", "the k-mesh is shifted to leave out the zone's centre, so states at a band's very edge aren't sampled; a negative barrier means that the Fermi level lies in the band, and its size is rough", "VASP supplied the band edges' small steps from the k-mesh to the true extrema, and the spin–orbit shift"], "caution": "Some of these results are doubtful; see the notes after them.", "electron_barrier_eV": 0.21, "hole_barrier_eV": 0.91, "hse06_band_gap_eV": 1.12, "interface_energy_J_per_m2": 1.02, "interface_energy_with_no_reservoir_J_per_m2": 1.57, "values_are": "means over the cells", "cells_without_a_result": 0, "barrier_standard_error_eV": 0.1, "barrier_standard_error_is": "from the 0.14 eV by which such a contact's cells usually scatter", "chemical_potentials_against_the_elements_eV": {"Si": 0.0, "Hf": -0.75, "Ga": -0.38}, "cells": [{"contact_face": "(001)", "contact_strains_percent": [-4.6, -4.6], "area_angstrom2": 59.2, "formula": "Ga40Hf24Si68", "electron_barrier_eV": 0.11, "hole_barrier_eV": 1.01, "interface_energy_J_per_m2": 1.04, "k_mesh": [4, 4, 1], "largest_force_eV_per_angstrom": 0.062, "relaxation_settled": true, "thickest_mixed_layer_angstrom": 0.2, "contact_atoms": 64, "contact_atoms_over_3.6_angstrom_from_the_semiconductors": 40, "structure_from_the_learned_potential": {"lattice_angstrom": [[7.693, 0.0, 0.0], [0.0, 7.693, 0.0], [-1.929, 1.903, 40.927]], "species": ["Ga", "Ga", "Ga", "Ga", "Ga", "Ga", "Ga", "Ga", "Hf", "Hf", "Hf", "Hf", "Si", "Si", "Si", "Si", "Si", "Si", "Si", "Si", "Si", "Si", "Si", "Si", "Si", "Si", "Si", "Si", "Si", "Si", "Si", "Si", "Si", "Si", "Si", "Si", "Si", "Si", "Si", "Si", "Si", "Si", "Si", "Si", "Si", "Si", "Si", "Si", "Si", "Si", "Si", "Si", "Si", "Si", "Si", "Si", "Si", "Si", "Si", "Si", "Si", "Si", "Si", "Si", "Si", "Si", "Si", "Si", "Si", "Si", "Si", "Si", "Si", "Si", "Si", "Si", "Si", "Si", "Hf", "Hf", "Hf", "Hf", "Si", "Si", "Ga", "Ga", "Ga", "Ga", "Ga", "Ga", "Ga", "Ga", "Hf", "Hf", "Hf", "Hf", "Ga", "Ga", "Ga", "Ga", "Ga", "Ga", "Ga", "Ga", "Hf", "Hf", "Hf", "Hf", "Ga", "Ga", "Ga", "Ga", "Ga", "Ga", "Ga", "Ga", "Hf", "Hf", "Hf", "Hf", "Ga", "Ga", "Ga", "Ga", "Ga", "Ga", "Ga", "Ga", "Hf", "Hf", "Hf", "Hf"], "cartesian_positions_angstrom": [[5.784, 3.855, -14.504], [1.937, 7.701, -14.504], [1.938, 3.855, -14.504], [5.784, 7.701, -14.504], [3.86, 1.935, -14.46], [3.86, 5.782, -14.461], [7.707, 5.782, -14.461], [7.707, 1.935, -14.46], [1.94, 1.928, -12.482], [5.787, 1.928, -12.482], [5.787, 5.774, -12.482], [1.94, 5.775, -12.482], [0.017, 3.853, -11.695], [7.71, 7.7, -11.695], [3.863, 3.853, -11.695], [3.864, 7.7, -11.695], [7.698, 1.93, -10.208], [7.698, 5.776, -10.208], [3.852, 1.93, -10.207], [3.852, 5.776, -10.207], [5.774, 1.925, -8.834], [5.774, 5.772, -8.834], [1.927, 1.925, -8.834], [1.927, 5.772, -8.834], [5.77, 3.848, -7.485], [1.925, 3.848, -7.487], [5.771, 7.695, -7.484], [1.925, 7.694, -7.486], [3.846, 3.847, -6.122], [3.846, 0.0, -6.122], [0.002, 3.847, -6.123], [0.002, 0.0, -6.122], [3.846, 5.77, -4.76], [3.846, 1.923, -4.76], [0.0, 5.77, -4.76], [0.0, 1.923, -4.76], [5.77, 1.923, -3.4], [5.77, 5.77, -3.4], [1.923, 1.923, -3.4], [1.923, 5.77, -3.4], [5.77, 3.846, -2.04], [5.77, 7.693, -2.04], [1.923, 3.846, -2.04], [1.923, 7.693, -2.04], [0.0, 0.0, -0.68], [0.0, 3.846, -0.68], [3.846, 0.0, -0.68], [3.846, 3.846, -0.68], [0.0, 1.923, 0.68], [0.0, 5.77, 0.68], [3.846, 1.923, 0.68], [3.846, 5.77, 0.68], [1.923, 5.77, 2.04], [1.923, 1.923, 2.04], [5.77, 5.77, 2.04], [5.77, 1.923, 2.04], [1.923, 7.693, 3.4], [1.923, 3.846, 3.4], [5.77, 7.693, 3.4], [5.77, 3.846, 3.4], [3.846, 3.846, 4.76], [3.846, 0.0, 4.76], [0.0, 3.846, 4.76], [0.0, 0.0, 4.76], [3.843, 5.758, 6.096], [3.845, 1.934, 6.098], [7.689, 5.801, 6.148], [7.692, 1.89, 6.149], [1.94, 5.812, 7.47], [1.943, 1.87, 7.473], [5.745, 5.816, 7.472], [5.747, 1.869, 7.474], [2.635, 7.687, 8.758], [1.936, 3.841, 8.73], [5.766, 3.842, 8.73], [5.047, 7.688, 8.762], [0.002, 3.843, 10.17], [3.847, 3.846, 10.221], [5.774, 1.878, 10.842], [5.779, 5.805, 10.842], [1.917, 5.806, 10.843], [1.919, 1.878, 10.845], [-0.001, 7.692, 10.97], [3.846, 7.687, 10.99], [5.779, 3.844, 12.872], [1.923, 3.843, 12.872], [3.85, 1.968, 12.97], [3.851, 5.72, 12.97], [0.002, 1.962, 12.969], [0.003, 5.728, 12.971], [5.772, 7.689, 13.015], [1.925, 7.688, 13.016], [1.931, 5.74, 15.0], [1.931, 1.94, 14.999], [5.773, 5.74, 15.001], [5.773, 1.941, 15.0], [3.852, 7.687, 15.507], [3.853, 3.84, 15.519], [0.006, 7.687, 15.496], [0.006, 3.84, 15.514], [3.854, 5.763, 17.31], [3.854, 1.916, 17.31], [0.008, 5.762, 17.299], [0.008, 1.917, 17.298], [1.928, 7.685, 17.744], [1.929, 3.838, 17.761], [5.779, 7.685, 17.744], [5.779, 3.838, 17.76], [0.007, 7.689, 19.747], [0.007, 3.843, 19.754], [3.853, 7.689, 19.746], [3.854, 3.843, 19.752], [1.931, 1.915, 19.756], [1.931, 5.765, 19.756], [5.778, 1.915, 19.756], [5.778, 5.765, 19.756], [1.927, 7.685, 21.75], [1.928, 3.839, 21.751], [5.774, 7.685, 21.75], [5.774, 3.839, 21.751], [0.005, 1.916, 22.175], [0.005, 5.762, 22.176], [3.851, 1.916, 22.175], [3.851, 5.763, 22.175], [1.93, 1.911, 24.033], [1.93, 5.757, 24.033], [5.776, 1.911, 24.033], [5.776, 5.757, 24.033], [0.006, 7.68, 24.419], [0.006, 3.834, 24.42], [3.853, 7.68, 24.419], [3.853, 3.834, 24.42]]}, "structure_relaxed_in_r2scan": {"lattice_angstrom": [[7.693, 0.0, 0.0], [0.0, 7.693, 0.0], [-1.926, 1.913, 40.766]], "species": ["Ga", "Ga", "Ga", "Ga", "Ga", "Ga", "Ga", "Ga", "Hf", "Hf", "Hf", "Hf", "Si", "Si", "Si", "Si", "Si", "Si", "Si", "Si", "Si", "Si", "Si", "Si", "Si", "Si", "Si", "Si", "Si", "Si", "Si", "Si", "Si", "Si", "Si", "Si", "Si", "Si", "Si", "Si", "Si", "Si", "Si", "Si", "Si", "Si", "Si", "Si", "Si", "Si", "Si", "Si", "Si", "Si", "Si", "Si", "Si", "Si", "Si", "Si", "Si", "Si", "Si", "Si", "Si", "Si", "Si", "Si", "Si", "Si", "Si", "Si", "Si", "Si", "Si", "Si", "Si", "Si", "Hf", "Hf", "Hf", "Hf", "Si", "Si", "Ga", "Ga", "Ga", "Ga", "Ga", "Ga", "Ga", "Ga", "Hf", "Hf", "Hf", "Hf", "Ga", "Ga", "Ga", "Ga", "Ga", "Ga", "Ga", "Ga", "Hf", "Hf", "Hf", "Hf", "Ga", "Ga", "Ga", "Ga", "Ga", "Ga", "Ga", "Ga", "Hf", "Hf", "Hf", "Hf", "Ga", "Ga", "Ga", "Ga", "Ga", "Ga", "Ga", "Ga", "Hf", "Hf", "Hf", "Hf"], "cartesian_positions_angstrom": [[5.778, 3.851, -14.578], [1.931, 7.696, -14.578], [1.931, 3.85, -14.578], [5.778, 7.695, -14.578], [3.856, 1.927, -14.494], [3.855, 5.773, -14.498], [7.7, 5.773, -14.498], [7.7, 1.927, -14.494], [1.931, 1.926, -12.536], [5.778, 1.926, -12.536], [5.777, 5.772, -12.537], [1.931, 5.772, -12.538], [0.007, 3.849, -11.713], [7.7, 7.696, -11.713], [3.853, 3.848, -11.713], [3.853, 7.696, -11.713], [7.698, 1.926, -10.212], [7.698, 5.772, -10.214], [3.85, 1.925, -10.212], [3.85, 5.772, -10.214], [5.773, 1.925, -8.846], [5.773, 5.771, -8.847], [1.927, 1.925, -8.844], [1.927, 5.771, -8.845], [5.772, 3.848, -7.49], [1.926, 3.848, -7.488], [5.772, 7.694, -7.49], [1.926, 7.694, -7.488], [3.849, 3.847, -6.125], [3.849, 0.0, -6.125], [0.002, 3.847, -6.125], [0.002, 0.0, -6.125], [3.846, 5.77, -4.76], [3.846, 1.923, -4.76], [0.0, 5.77, -4.76], [0.0, 1.923, -4.76], [5.77, 1.923, -3.4], [5.77, 5.77, -3.4], [1.923, 1.923, -3.4], [1.923, 5.77, -3.4], [5.77, 3.846, -2.04], [5.77, 7.693, -2.04], [1.923, 3.846, -2.04], [1.923, 7.693, -2.04], [0.0, 0.0, -0.68], [0.0, 3.846, -0.68], [3.846, 0.0, -0.68], [3.846, 3.846, -0.68], [0.0, 1.923, 0.68], [0.0, 5.77, 0.68], [3.846, 1.923, 0.68], [3.846, 5.77, 0.68], [1.923, 5.77, 2.04], [1.923, 1.923, 2.04], [5.77, 5.77, 2.04], [5.77, 1.923, 2.04], [1.923, 7.693, 3.4], [1.923, 3.846, 3.4], [5.77, 7.693, 3.4], [5.77, 3.846, 3.4], [3.846, 3.846, 4.76], [3.846, 0.0, 4.76], [0.0, 3.846, 4.76], [0.0, 0.0, 4.76], [3.847, 5.757, 6.12], [3.847, 1.936, 6.121], [7.693, 5.802, 6.158], [7.694, 1.89, 6.158], [1.939, 5.824, 7.511], [1.94, 1.865, 7.512], [5.755, 5.824, 7.51], [5.755, 1.865, 7.512], [2.65, 7.69, 8.82], [1.907, 3.845, 8.765], [5.791, 3.845, 8.764], [5.045, 7.69, 8.819], [0.002, 3.843, 10.292], [3.849, 3.843, 10.302], [5.774, 1.888, 10.883], [5.775, 5.796, 10.883], [1.923, 5.796, 10.883], [1.924, 1.889, 10.883], [0.002, 7.69, 10.811], [3.849, 7.688, 11.058], [5.804, 3.842, 12.882], [1.895, 3.842, 12.882], [3.849, 1.986, 12.988], [3.849, 5.698, 12.988], [0.003, 1.923, 12.963], [0.003, 5.762, 12.964], [5.772, 7.688, 12.993], [1.926, 7.688, 12.993], [1.923, 5.731, 14.944], [1.922, 1.952, 14.944], [5.777, 5.73, 14.944], [5.777, 1.952, 14.944], [3.85, 7.688, 15.421], [3.85, 3.841, 15.51], [0.003, 7.688, 15.434], [0.004, 3.841, 15.521], [3.85, 5.761, 17.251], [3.85, 1.92, 17.251], [0.004, 5.754, 17.258], [0.004, 1.927, 17.258], [1.922, 7.687, 17.689], [1.925, 3.84, 17.745], [5.779, 7.687, 17.689], [5.776, 3.84, 17.745], [0.004, 7.687, 19.65], [0.004, 3.84, 19.682], [3.851, 7.686, 19.639], [3.851, 3.84, 19.674], [1.929, 1.914, 19.704], [1.929, 5.766, 19.704], [5.773, 1.914, 19.704], [5.773, 5.766, 19.704], [1.928, 7.686, 21.661], [1.929, 3.84, 21.676], [5.774, 7.686, 21.661], [5.773, 3.84, 21.676], [0.004, 1.918, 21.964], [0.005, 5.762, 21.964], [3.851, 1.916, 21.967], [3.851, 5.763, 21.967], [1.927, 1.914, 23.932], [1.927, 5.763, 23.932], [5.775, 1.914, 23.932], [5.774, 5.764, 23.932], [0.005, 7.685, 24.223], [0.005, 3.839, 24.229], [3.851, 7.686, 24.223], [3.851, 3.838, 24.227]]}}, {"contact_face": "(001)", "contact_strains_percent": [-4.6, -4.6], "area_angstrom2": 74.0, "formula": "Ga69Hf43Si89", "electron_barrier_eV": 0.31, "hole_barrier_eV": 0.81, "interface_energy_J_per_m2": 1.01, "rough_electron_barriers_at_the_semiconductors_upper_and_lower_faces_from_the_field_in_its_middle_eV": [0.41, 0.21], "k_mesh": [4, 4, 1], "largest_force_eV_per_angstrom": 0.178, "relaxation_settled": true, "thickest_mixed_layer_angstrom": 2.7, "contact_atoms": 112, "contact_atoms_over_3.6_angstrom_from_the_semiconductors": 86, "structure_from_the_learned_potential": {"lattice_angstrom": [[3.846, 7.693, 0.0], [-7.693, 3.846, 0.0], [0.799, 0.611, 49.409]], "species": ["Hf", "Hf", "Hf", "Hf", "Hf", "Ga", "Ga", "Ga", "Ga", "Ga", "Ga", "Ga", "Si", "Ga", "Ga", "Hf", "Hf", "Hf", "Hf", "Hf", "Si", "Si", "Si", "Hf", "Si", "Si", "Si", "Si", "Si", "Si", "Si", "Si", "Si", "Si", "Si", "Si", "Si", "Si", "Si", "Si", "Si", "Si", "Si", "Si", "Si", "Si", "Si", "Si", "Si", "Si", "Si", "Si", "Si", "Si", "Si", "Si", "Si", "Si", "Si", "Si", "Si", "Si", "Si", "Si", "Si", "Si", "Si", "Si", "Si", "Si", "Si", "Si", "Si", "Si", "Si", "Si", "Si", "Si", "Si", "Si", "Si", "Si", "Si", "Si", "Si", "Si", "Si", "Si", "Si", "Si", "Si", "Si", "Si", "Si", "Si", "Si", "Si", "Si", "Si", "Si", "Si", "Si", "Si", "Si", "Si", "Hf", "Si", "Hf", "Si", "Si", "Si", "Hf", "Hf", "Hf", "Hf", "Ga", "Hf", "Ga", "Ga", "Ga", "Ga", "Ga", "Ga", "Ga", "Ga", "Hf", "Hf", "Hf", "Hf", "Hf", "Ga", "Ga", "Ga", "Ga", "Ga", "Ga", "Ga", "Ga", "Ga", "Ga", "Ga", "Hf", "Hf", "Hf", "Hf", "Hf", "Ga", "Ga", "Ga", "Ga", "Ga", "Ga", "Ga", "Ga", "Ga", "Ga", "Hf", "Hf", "Hf", "Hf", "Hf", "Ga", "Ga", "Ga", "Ga", "Ga", "Ga", "Ga", "Ga", "Ga", "Ga", "Hf", "Hf", "Hf", "Hf", "Hf", "Ga", "Ga", "Ga", "Ga", "Ga", "Ga", "Ga", "Ga", "Ga", "Ga", "Hf", "Hf", "Hf", "Hf", "Hf", "Ga", "Ga", "Ga", "Ga", "Ga", "Ga", "Ga", "Ga", "Ga", "Ga"], "cartesian_positions_angstrom": [[-5.76, 5.775, -15.576], [2.658, 7.34, -15.497], [-2.646, 8.053, -15.497], [-3.452, 2.641, -15.427], [-0.382, 5.065, -15.429], [-0.744, 2.366, -15.13], [-3.088, 5.339, -15.117], [-2.283, 10.75, -15.156], [2.295, 4.647, -15.153], [0.007, 7.699, -14.941], [-7.17, 4.698, -13.511], [-4.351, 6.86, -13.505], [-1.918, 3.854, -13.375], [-1.156, 9.158, -13.15], [1.174, 6.242, -13.154], [-3.84, 9.622, -12.951], [-1.827, 6.394, -12.67], [-1.999, 1.316, -12.666], [0.678, 3.598, -12.535], [-4.518, 4.113, -12.535], [0.011, 7.702, -11.325], [-7.004, 3.927, -11.249], [-4.547, 7.631, -11.243], [-1.92, 3.856, -10.692], [-3.897, 2.124, -10.369], [0.059, 5.586, -10.373], [-3.899, 5.658, -10.222], [0.062, 2.052, -10.218], [-3.844, 9.624, -10.156], [1.892, 5.785, -8.88], [-1.885, 9.613, -8.88], [-1.894, 5.77, -8.831], [-1.946, 1.933, -8.834], [-5.765, 5.774, -8.771], [1.899, 7.688, -7.507], [-1.894, 7.709, -7.507], [1.938, 3.874, -7.479], [-5.781, 3.827, -7.477], [-1.92, 3.849, -7.442], [0.002, 7.693, -6.118], [-3.868, 3.843, -6.116], [-3.829, 7.697, -6.13], [-7.708, 3.844, -6.13], [0.026, 3.851, -6.116], [0.0, 9.616, -4.76], [-3.846, 5.77, -4.76], [-3.846, 9.616, -4.76], [0.0, 1.923, -4.76], [0.0, 5.77, -4.76], [1.923, 5.77, -3.4], [-1.923, 1.923, -3.4], [-1.923, 5.77, -3.4], [-1.923, 9.616, -3.4], [-5.77, 5.77, -3.4], [1.923, 7.693, -2.04], [-1.923, 3.846, -2.04], [-1.923, 7.693, -2.04], [-5.77, 3.846, -2.04], [-5.77, 7.693, -2.04], [-3.846, 7.693, -0.68], [-7.693, 3.846, -0.68], [0.0, 3.846, -0.68], [0.0, 7.693, -0.68], [-3.846, 3.846, -0.68], [-3.846, 9.616, 0.68], [0.0, 1.923, 0.68], [0.0, 5.77, 0.68], [0.0, 9.616, 0.68], [-3.846, 5.77, 0.68], [-1.923, 5.77, 2.04], [-1.923, 9.616, 2.04], [-5.77, 5.77, 2.04], [1.923, 5.77, 2.04], [-1.923, 1.923, 2.04], [-1.923, 7.693, 3.4], [-5.77, 3.846, 3.4], [-5.77, 7.693, 3.4], [1.923, 7.693, 3.4], [-1.923, 3.846, 3.4], [0.0, 3.846, 4.76], [0.0, 7.693, 4.76], [-3.846, 3.846, 4.76], [-3.846, 7.693, 4.76], [-3.846, 11.539, 4.76], [0.012, 5.785, 6.158], [0.001, 9.614, 6.144], [-3.844, 5.765, 6.108], [-3.87, 9.631, 6.127], [0.002, 1.901, 6.088], [-5.778, 5.669, 7.433], [-1.876, 1.861, 7.474], [-1.959, 9.598, 7.489], [-1.946, 5.83, 7.49], [1.942, 5.842, 7.557], [-5.728, 7.614, 8.688], [-1.948, 3.834, 8.719], [-1.914, 7.733, 8.905], [-5.84, 3.794, 8.913], [1.934, 7.764, 9.049], [-3.811, 3.049, 9.95], [0.05, 3.891, 9.953], [-3.92, 7.678, 10.156], [-0.062, 8.122, 10.374], [3.82, 7.693, 10.596], [0.538, 5.741, 11.39], [-5.27, 4.835, 11.457], [-4.775, 9.422, 11.495], [-1.927, 4.211, 11.646], [0.044, 2.268, 11.694], [-3.242, 6.579, 12.113], [-4.1, 2.421, 12.296], [-0.732, 7.256, 13.202], [-2.946, 10.256, 13.377], [1.648, 4.023, 13.503], [-1.718, 1.849, 13.749], [1.942, 6.798, 13.978], [-3.801, 4.766, 14.043], [-6.52, 5.223, 14.098], [-1.102, 4.458, 14.252], [-3.26, 7.652, 14.382], [-0.514, 9.718, 14.682], [-0.355, 0.221, 15.728], [0.444, 5.638, 15.738], [-4.945, 6.425, 16.022], [-2.65, 3.279, 16.248], [-4.615, 9.144, 16.392], [0.072, 2.91, 16.402], [-2.202, 6.0, 16.498], [0.833, 8.209, 16.523], [-5.442, 3.728, 16.544], [-1.918, 8.685, 16.472], [-3.472, 7.518, 18.479], [1.986, 6.762, 18.503], [-4.164, 2.172, 18.508], [-6.513, 5.264, 18.495], [-1.1, 4.447, 18.476], [1.561, 4.104, 18.449], [-0.722, 7.135, 18.528], [-3.067, 10.236, 18.515], [-1.479, 1.758, 18.485], [-3.814, 4.859, 18.504], [-4.584, 9.063, 20.503], [0.809, 8.309, 20.503], [-5.351, 3.696, 20.5], [0.04, 2.93, 20.502], [-2.273, 5.994, 20.499], [-4.965, 6.376, 20.962], [0.425, 5.618, 20.96], [-1.887, 8.69, 20.941], [-0.351, 0.23, 20.952], [-2.656, 3.31, 20.943], [1.574, 4.074, 22.779], [-0.733, 7.15, 22.779], [-3.043, 10.23, 22.768], [-1.504, 1.766, 22.77], [-3.811, 4.842, 22.783], [-3.423, 7.539, 23.209], [1.96, 6.767, 23.216], [-4.198, 2.149, 23.208], [-6.506, 5.228, 23.217], [-1.12, 4.456, 23.212], [-1.887, 8.694, 25.21], [-0.35, 0.231, 25.212], [-2.66, 3.308, 25.21], [-4.964, 6.385, 25.209], [0.42, 5.615, 25.21], [-2.266, 6.002, 25.215], [-4.572, 9.079, 25.217], [0.81, 8.309, 25.218], [-5.345, 3.692, 25.216], [0.041, 2.923, 25.218], [-3.427, 7.534, 27.207], [1.961, 6.762, 27.209], [-4.197, 2.15, 27.209], [-6.5, 5.224, 27.207], [-1.119, 4.456, 27.206], [-0.734, 7.15, 27.64], [-3.042, 10.226, 27.658], [-1.503, 1.764, 27.64], [-3.813, 4.841, 27.648], [1.575, 4.073, 27.647], [-2.276, 5.994, 29.46], [-4.585, 9.073, 29.48], [0.806, 8.302, 29.466], [-5.344, 3.686, 29.482], [0.041, 2.918, 29.459], [-1.888, 8.682, 29.914], [-0.347, 0.232, 29.915], [-2.647, 3.307, 29.919], [-4.964, 6.381, 29.936], [0.412, 5.606, 29.919], [-0.722, 7.153, 31.919], [-3.036, 10.234, 31.922], [-1.503, 1.778, 31.92], [-3.787, 4.824, 31.916], [1.563, 4.106, 31.917], [-3.423, 7.555, 31.91], [1.947, 6.784, 31.911], [-4.183, 2.145, 31.912], [-6.505, 5.219, 31.912], [-1.119, 4.465, 31.955]]}, "structure_relaxed_in_r2scan": {"lattice_angstrom": [[3.846, 7.693, 0.0], [-7.693, 3.846, 0.0], [0.799, 0.607, 49.212]], "species": ["Hf", "Hf", "Hf", "Hf", "Hf", "Ga", "Ga", "Ga", "Ga", "Ga", "Ga", "Ga", "Si", "Ga", "Ga", "Hf", "Hf", "Hf", "Hf", "Hf", "Si", "Si", "Si", "Hf", "Si", "Si", "Si", "Si", "Si", "Si", "Si", "Si", "Si", "Si", "Si", "Si", "Si", "Si", "Si", "Si", "Si", "Si", "Si", "Si", "Si", "Si", "Si", "Si", "Si", "Si", "Si", "Si", "Si", "Si", "Si", "Si", "Si", "Si", "Si", "Si", "Si", "Si", "Si", "Si", "Si", "Si", "Si", "Si", "Si", "Si", "Si", "Si", "Si", "Si", "Si", "Si", "Si", "Si", "Si", "Si", "Si", "Si", "Si", "Si", "Si", "Si", "Si", "Si", "Si", "Si", "Si", "Si", "Si", "Si", "Si", "Si", "Si", "Si", "Si", "Si", "Si", "Si", "Si", "Si", "Si", "Hf", "Si", "Hf", "Si", "Si", "Si", "Hf", "Hf", "Hf", "Hf", "Ga", "Hf", "Ga", "Ga", "Ga", "Ga", "Ga", "Ga", "Ga", "Ga", "Hf", "Hf", "Hf", "Hf", "Hf", "Ga", "Ga", "Ga", "Ga", "Ga", "Ga", "Ga", "Ga", "Ga", "Ga", "Ga", "Hf", "Hf", "Hf", "Hf", "Hf", "Ga", "Ga", "Ga", "Ga", "Ga", "Ga", "Ga", "Ga", "Ga", "Ga", "Hf", "Hf", "Hf", "Hf", "Hf", "Ga", "Ga", "Ga", "Ga", "Ga", "Ga", "Ga", "Ga", "Ga", "Ga", "Hf", "Hf", "Hf", "Hf", "Hf", "Ga", "Ga", "Ga", "Ga", "Ga", "Ga", "Ga", "Ga", "Ga", "Ga", "Hf", "Hf", "Hf", "Hf", "Hf", "Ga", "Ga", "Ga", "Ga", "Ga", "Ga", "Ga", "Ga", "Ga", "Ga"], "cartesian_positions_angstrom": [[-5.769, 5.773, -15.525], [2.677, 7.343, -15.442], [-2.674, 8.05, -15.443], [-3.442, 2.651, -15.384], [-0.402, 5.044, -15.383], [-0.743, 2.353, -15.047], [-3.1, 5.346, -15.056], [-2.265, 10.744, -15.108], [2.268, 4.647, -15.11], [0.001, 7.694, -14.988], [-7.169, 4.662, -13.459], [-4.367, 6.88, -13.461], [-1.923, 3.85, -13.348], [-1.151, 9.153, -13.169], [1.154, 6.238, -13.168], [-3.846, 9.617, -12.92], [-1.817, 6.396, -12.605], [-2.026, 1.303, -12.604], [0.662, 3.578, -12.483], [-4.507, 4.12, -12.483], [0.001, 7.696, -11.308], [-6.918, 3.951, -11.203], [-4.619, 7.589, -11.205], [-1.922, 3.849, -10.666], [-3.931, 2.152, -10.394], [0.086, 5.546, -10.396], [-3.928, 5.629, -10.183], [0.083, 2.067, -10.186], [-3.846, 9.617, -10.181], [1.902, 5.782, -8.886], [-1.901, 9.607, -8.885], [-1.874, 5.785, -8.848], [-1.971, 1.911, -8.849], [-5.77, 5.771, -8.732], [1.892, 7.685, -7.5], [-1.891, 7.704, -7.501], [1.946, 3.88, -7.462], [-5.792, 3.816, -7.462], [-1.923, 3.848, -7.473], [0.0, 7.693, -6.115], [-3.859, 3.843, -6.123], [-3.823, 7.7, -6.126], [-7.716, 3.839, -6.125], [0.013, 3.851, -6.122], [0.0, 9.616, -4.76], [-3.846, 5.77, -4.76], [-3.846, 9.616, -4.76], [0.0, 1.923, -4.76], [0.0, 5.77, -4.76], [1.923, 5.77, -3.4], [-1.923, 1.923, -3.4], [-1.923, 5.77, -3.4], [-1.923, 9.616, -3.4], [-5.77, 5.77, -3.4], [1.923, 7.693, -2.04], [-1.923, 3.846, -2.04], [-1.923, 7.693, -2.04], [-5.77, 3.846, -2.04], [-5.77, 7.693, -2.04], [-3.846, 7.693, -0.68], [-7.693, 3.846, -0.68], [0.0, 3.846, -0.68], [0.0, 7.693, -0.68], [-3.846, 3.846, -0.68], [-3.846, 9.616, 0.68], [0.0, 1.923, 0.68], [0.0, 5.77, 0.68], [0.0, 9.616, 0.68], [-3.846, 5.77, 0.68], [-1.923, 5.77, 2.04], [-1.923, 9.616, 2.04], [-5.77, 5.77, 2.04], [1.923, 5.77, 2.04], [-1.923, 1.923, 2.04], [-1.923, 7.693, 3.4], [-5.77, 3.846, 3.4], [-5.77, 7.693, 3.4], [1.923, 7.693, 3.4], [-1.923, 3.846, 3.4], [0.0, 3.846, 4.76], [0.0, 7.693, 4.76], [-3.846, 3.846, 4.76], [-3.846, 7.693, 4.76], [-3.846, 11.539, 4.76], [0.02, 5.786, 6.168], [0.001, 9.613, 6.154], [-3.837, 5.769, 6.107], [-3.865, 9.634, 6.132], [0.003, 1.903, 6.09], [-5.775, 5.677, 7.436], [-1.874, 1.855, 7.485], [-1.958, 9.612, 7.512], [-1.945, 5.843, 7.501], [1.954, 5.844, 7.579], [-5.697, 7.613, 8.706], [-1.917, 3.844, 8.717], [-1.91, 7.744, 8.93], [-5.843, 3.818, 8.942], [1.974, 7.762, 9.092], [-3.785, 3.044, 9.963], [0.074, 3.908, 9.952], [-3.903, 7.698, 10.204], [-0.041, 8.191, 10.389], [3.868, 7.682, 10.695], [0.538, 5.733, 11.451], [-5.225, 4.825, 11.477], [-4.799, 9.408, 11.558], [-1.847, 4.174, 11.681], [0.103, 2.272, 11.705], [-3.165, 6.517, 12.098], [-4.06, 2.426, 12.322], [-0.716, 7.295, 13.19], [-2.938, 10.282, 13.426], [1.628, 4.032, 13.555], [-1.674, 1.856, 13.772], [1.925, 6.811, 14.115], [-3.788, 4.764, 14.056], [-6.524, 5.227, 14.164], [-1.087, 4.49, 14.355], [-3.318, 7.624, 14.348], [-0.416, 9.756, 14.675], [-0.358, 0.211, 15.82], [0.443, 5.652, 15.858], [-4.98, 6.406, 16.002], [-2.63, 3.288, 16.241], [-4.611, 9.103, 16.466], [0.061, 2.909, 16.489], [-2.252, 6.003, 16.559], [0.822, 8.247, 16.602], [-5.407, 3.698, 16.602], [-1.918, 8.664, 16.224], [-3.468, 7.523, 18.498], [1.973, 6.759, 18.521], [-4.195, 2.143, 18.548], [-6.516, 5.249, 18.508], [-1.12, 4.426, 18.502], [1.543, 4.102, 18.481], [-0.724, 7.115, 18.536], [-3.074, 10.234, 18.521], [-1.478, 1.74, 18.542], [-3.824, 4.848, 18.566], [-4.592, 9.064, 20.504], [0.803, 8.287, 20.521], [-5.373, 3.681, 20.525], [0.046, 2.922, 20.519], [-2.266, 5.999, 20.499], [-4.963, 6.373, 20.885], [0.418, 5.609, 20.928], [-1.891, 8.684, 20.899], [-0.363, 0.225, 20.923], [-2.662, 3.297, 20.854], [1.569, 4.068, 22.753], [-0.737, 7.143, 22.758], [-3.05, 10.223, 22.753], [-1.504, 1.759, 22.748], [-3.811, 4.842, 22.741], [-3.434, 7.532, 23.123], [1.956, 6.76, 23.151], [-4.195, 2.148, 23.114], [-6.508, 5.222, 23.13], [-1.126, 4.45, 23.115], [-1.889, 8.683, 25.099], [-0.357, 0.228, 25.112], [-2.664, 3.298, 25.094], [-4.964, 6.376, 25.096], [0.419, 5.607, 25.102], [-2.272, 5.993, 25.107], [-4.579, 9.072, 25.141], [0.796, 8.302, 25.128], [-5.354, 3.681, 25.126], [0.03, 2.916, 25.113], [-3.424, 7.525, 27.081], [1.949, 6.768, 27.098], [-4.196, 2.142, 27.086], [-6.507, 5.229, 27.075], [-1.124, 4.456, 27.058], [-0.736, 7.14, 27.577], [-3.046, 10.224, 27.566], [-1.507, 1.772, 27.575], [-3.812, 4.836, 27.561], [1.568, 4.074, 27.56], [-2.28, 5.99, 29.319], [-4.591, 9.072, 29.347], [0.799, 8.303, 29.357], [-5.347, 3.688, 29.341], [0.036, 2.923, 29.314], [-1.895, 8.686, 29.806], [-0.352, 0.229, 29.806], [-2.651, 3.309, 29.835], [-4.97, 6.381, 29.819], [0.407, 5.601, 29.835], [-0.746, 7.142, 31.785], [-3.046, 10.226, 31.784], [-1.5, 1.77, 31.785], [-3.801, 4.82, 31.782], [1.557, 4.093, 31.784], [-3.424, 7.543, 31.772], [1.946, 6.78, 31.79], [-4.193, 2.133, 31.787], [-6.514, 5.216, 31.771], [-1.122, 4.455, 31.824]]}}], "notes_on_the_results": {"notes": ["in 1 of its 2 cells the two crystals have mixed, so the interface isn't abrupt: the barrier there is that of the mixed layer found, and not of the contact's own crystal and face, and the interface energy includes the heat of that reaction, as far as this thin cell and short search let it go", "the search could add or remove atoms at the chemical potentials given, as if from a reservoir, and the interface energy includes what that gained; had the two crystals been their only source, with pure elements left over, the same cells would give 1.57 J/m², or less if those elements reacted in turn"]}, "run_times": ["structure search with the learned potential PET-MAD, 3 runs (132 to 201 atoms): 699 to 1,324 s each on 16 vCPUs (AMD EPYC, Intel Xeon).", "r²SCAN relaxation in our DFT code, 2 runs (132 to 201 atoms): 121 to 732 s each on 16 vCPUs (AMD EPYC).", "r²SCAN single point in our DFT code (132 atoms): 614 s on 16 vCPUs (AMD EPYC).", "r²SCAN single point in our DFT code (201 atoms): 318 s on 60 vCPUs (Intel Xeon)."]}